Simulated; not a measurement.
{"formula": "YBiMg2O6", "space_group": "R3", "property": "second-order optical susceptibility", "method": {"name": "r²SCAN perturbation theory to third order, for the electrons at low frequency with the ions held", "program": "The DFT code, with our own scripts for the figures over directions", "known_error": "In our tests on 17 crystals with gaps over 1.5 eV in r²SCAN, a main entry was typically 15% from the one measured with infrared light and at worst 3 times it, in NaNO₂, and small entries were far rougher."}, "notes": ["The response has local fields but no excitons, and keeps r²SCAN's own gap, which is about 2.4 eV on its k-mesh, though a mesh can miss the band edges.", "d is half of χ⁽²⁾, in Voigt's notation with x along a and z along c. Symmetry, and Kleinman's at low frequency, gives the entries that aren't listed, and all change sign in the inverted crystal.", "A powder's d is Kurtz and Perry's root mean square over orientations, which ignores phase matching. The largest d is a size, without its sign.", "Miller's ratio is the powder's d over the cube of the mean linear susceptibility.", "Where a cation has a lone pair, as Pb, Bi and Sn can, r²SCAN can greatly overstate the polar distortion, as it did in PbTiO₃ and Sn₂P₂S₆.", "The tests that give the known error had no compound of Bi.", "The values leave out spin–orbit coupling.", "The remaining notes are on the crystal's structure and ground state.", "The gap in r²SCAN is typically 20 to 30% too narrow, by our tests."], "structure": {"cell": {"a": 5.406, "c": 14.452}, "sites": [["Y", "3a", 0, 0, 0], ["Bi", "3a", 0, 0, 0.4885], ["Mg", "3a", 0, 0, 0.2814], ["Mg", "3a", 0, 0, 0.7844], ["O", "9b", 0.0056, 0.3105, 0.884], ["O", "9b", 0.028, 0.635, 0.0545]], "relaxed_in": "r²SCAN", "starting_structure": "a calculated one from the Alexandria database"}, "values": {"powder_d_pm_per_V": 7.41, "largest_d_with_pump_and_harmonic_polarised_alike_pm_per_V": 10.3, "light_polarised_for_that_d": "at θ = 75° from z and φ = −22° from x", "d_pm_per_V": {"d33": -8.91, "d22": 7.92, "d11": 3.71, "d31": 3.49}, "refractive_indices_for_light_polarised": {"across c": 2.066, "along c": 2.012}, "miller_ratio_pm_per_V": 0.227}, "ground_state": {"method": "r²SCAN", "program": "dft", "energy_above_hull_meV_per_atom": 25, "magnetic_order": "none"}, "run_times": {"this_property": ["r²SCAN DFPT Raman tensors and χ⁽²⁾ with their ground state (10 atoms, 5×5×5 k-mesh, further k-points of its own for the field's response): 92 s on 16 vCPUs (AMD EPYC)."]}}